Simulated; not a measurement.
{"formula": "TiHg", "space_group": "P4/mmm", "property": "electron–phonon coupling and superconductivity", "method": {"name": "An attempt at harmonic phonons and their coupling to the electrons by linear response in r²SCAN, without spin–orbit coupling, and then at the isotropic Eliashberg equations, with an assumed μ* of 0.13, the conventional value (arXiv:cond-mat/9604124), which we take at the phonons' root mean square energy", "program": "dft", "known_error": "In our tests on 39 superconductors it gave 0.3 to 5.5 times the measured transition temperature, and typically 1.3 times, on 20 its λ was typically 1.5 times the value inferred from experiment, and a few metals that hardly superconduct, or don't, got transitions of up to 12 K."}, "notes": ["Spin fluctuations are left out, and if they are strong here they would lower the transition, or remove it. Spin–orbit coupling is left out, which may matter with Hg.", "The remaining notes are on the crystal's structure and ground state.", "r²SCAN can give a metal moments that are too large, or that the real one lacks, and can choose the wrong order."], "caution": "Some of these results are doubtful; see the notes after them.", "values": {"electron_phonon_coupling_lambda": null, "superconducting_temperature_K": null}, "structure": {"cell": {"a": 3.013, "c": 4.099}, "sites": [["Ti", "1a", 0, 0, 0], ["Hg", "1d", 0.5, 0.5, 0.5]], "relaxed_in": "r²SCAN", "starting_structure": "a measured one from the Crystallography Open Database"}, "ground_state": {"method": "r²SCAN", "program": "dft", "energy_above_hull_meV_per_atom": 0, "magnetic_order": "antiferromagnetic"}, "notes_on_the_results": {"notes": ["No value is given. The ground state has moments, which a run in PBEsol didn't keep, and this calculation is of the crystal without them.", "The run's numbers follow all the same. They may be far off.", "The DFT code relaxed the crystal again in r²SCAN, where its volume is 1.6% smaller. Linear response gave its harmonic phonons and their coupling to the electrons, on a mesh that stands for a supercell 12 Å wide. The electrons' smearing of 0.4 eV, with which the phonons were calculated, can hide a weak charge-density wave. For the sums over the Fermi surface, the phonons and their coupling were interpolated onto a much denser mesh.", "Coupling: λ = 0.38, with 1.10 states per eV per atom at r²SCAN's Fermi level. The phonons that couple have a logarithmic mean of 15.6 meV and a root mean square of 18.8 meV, so λ⟨ω²⟩ = 134 meV². That product goes inversely as the mass of the atoms that move, so it weighs light atoms most, and compares the strength of scattering only between crystals of like masses. The highest phonon is 28.5 meV.", "Phonons under 19.3 meV give half of λ. By wavevector, the 41% of the zone that couples most strongly gives half. The three lowest of the 6 branches give 39%. By the atoms that move, Ti gives 0.23 and Hg gives 0.15.", "Transition: the isotropic Eliashberg equations give 0.17 K with an assumed repulsion of μ* = 0.13 at the phonons' root mean square energy, 0.46 K with 0.10 and none down to 0.1 K with 0.16. McMillan's formula gives 0.20 K, and Allen and Dynes's 0.21 K.", "The anisotropic equations, which let the gap vary over the Fermi surface as it can in a clean crystal, and follow the density of states away from the Fermi level, give 0.23 K. At a quarter of that temperature, the middle 90% of the states at the Fermi level have gaps of 0.019 to 0.045 meV, a spread of 79% of their mean. With a transition under 1 K, that spread is unsure, and isn't among the values.", "The coupling makes the electrons 1 + λ = 1.38 times as heavy, and with that their heat capacity over the temperature is γ = 7.13 mJ/(mol K²) per formula unit. The bands alone give a plasma energy of E = 4.9 eV and a Fermi speed of v = 0.39 × 10⁶ m/s, in the mean over directions. Without defects, the London penetration depth is then ħc√(1 + λ)/E = 47 nm. Mitrović's fit gives a superconducting gap of Δ = 0.0257 meV for the isotropic transition, and so a coherence length of ħv/(πΔ(1 + λ)) = 2330 nm.", "With an eighth of the points on the mesh for the Fermi surface, λ comes out within 1%, and the transition within 0.1 K. The full mesh's density of states is within 3% of the converged one. The phonons' own mesh wasn't refined."]}, "run_times": {"this_property": ["r²SCAN single point (2 atoms, 256 k-points): 4 s on 4 vCPUs (Intel Xeon).", "r²SCAN relaxation, 2 runs (2 atoms): 13 s (2,304 k-points, 6 steps) and 18 s (5,632 k-points, 5 steps) on 4 vCPUs (Intel Xeon).", "r²SCAN DFPT electron–phonon coupling with its ground state, Boltzmann resistivity and Eliashberg equations (2 atoms, 864 k-points, 32-point q-mesh, 23,328-point fine k- and q-mesh): 6.3 min on 16 vCPUs (Intel Xeon).", "Together these used 1.7 vCPU-hours."]}}